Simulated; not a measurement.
{"material": "I4/m Zr₅Te₄(110) on Fm-3m LuS(100)", "family": "joints between two conductors", "design": {"substrate": "LuS", "film": "Zr5Te4", "fit": 1}, "method": "One abrupt interface between two stoichiometric slabs in vacuum, at 0 K, with the film strained to the substrate. Indices are on the axes of each space group's standard setting. Each crystal was relaxed beforehand in r²SCAN+rVV10 in VASP. The learned potential PET-MAD ranked its faces and endings, and with D3 chose the arrangement, and but for magnetic metals and some other magnets set the film's thinning and inner displacements and each slab's far face, which DFT holds as they are. r²SCAN+rVV10 in our DFT code (PAW, 480 eV, dipole correction) relaxed up to 6 Å on each side of the interface, and the same atoms of each slab alone, for up to three pairs of endings. The values are those of the pair with the highest work of separation less the cost of its two cuts, which is the potential's less what the bare slabs gain in DFT.", "check_against_measurements": {"summary": "The works were compared with published values for 30 pairs. The 6 pairs of solid elements, whose values rest on estimated surface energies, were 0.27 J/m² off (root mean square), but the 24 of a metal on a carbide, nitride or boride, mostly measured as liquid drops and then raised by 28% (the median by which the solid metals' calculated surface energies exceed their liquids' measured surface tensions), were 1.3 J/m² too high on average, and their differences hardly beat predicting none (1.15 against 1.26 J/m²). The work functions of 41 faces, nearly all of elements, were 0.31 eV off, and 0.11 eV too low on average. Works between other compounds, and the distance, are unchecked. About a fifth of the library was added after this comparison: most of its magnets, ordered alloys and semimetals, every crystal of over 24 atoms, and those with Pr, Nd or a noble gas.", "properties": {"work of separation": {"bar": "missed, with an error in a change of 1.18 J/m², against a bar of 0.45 and 1.44 for predicting no change", "least_change_taken_as_resolved": "1.45 J/m²"}, "contact potential": {"bar": "missed, with an error in a change of 0.41 eV, against a bar of 0.30 and 0.82 for predicting no change", "least_change_taken_as_resolved": "0.45 eV"}}}, "known_limit": "Where our DFT code holds a lanthanide's 4f shell in the core, it uses pslibrary's PAW files with an added f projector. That projector was set by agreement with VASP, so a repeat in VASP isn't wholly independent.", "warnings": ["The 4f electrons of Lu are held in the core, as for a trivalent atom, by pslibrary's PAW files with an added f projector that was set by agreement with VASP.", "Nothing tests how far the two crystals would react in time, or whether this interface could be grown. Other faces, endings or oxygen contents can give very different values."], "substrate": {"formula": "LuS", "space_group": "Fm-3m", "lattice_lengths_A": [5.339, 5.339, 5.339], "face": "(100)", "cells_in_the_ending": 1, "outer_planes_before_relaxing": "LuS, LuS at 2.7 Å", "on_the_relaxed_bare_face": "each element's outermost atom lies at a depth of 0.0 Å for S and 0.4 Å for Lu", "bare_work_function_eV": 2.41}, "film": {"formula": "Zr5Te4", "space_group": "I4/m", "lattice_lengths_A": [10.804, 10.804, 3.87], "face": "(110)", "cells_in_the_ending": 1, "outer_planes_before_relaxing": "ZrTe, Te at 0.8 Å, Zr at 2.1 Å, Zr at 2.5 Å", "on_the_relaxed_bare_face": "each element's outermost atom lies at a depth of 0.0 Å for Te and 0.3 Å for Zr", "note": "The lattice lengths are the unstrained crystal's, and the bare levels the strained film's.", "bare_work_function_eV": 3.56}, "fit": "2 cells of Zr₅Te₄(110) on 4 of LuS(100), with [001] along [011], in 57.0 Å² and 76 atoms; the film is strained by −1.2% and −2.4% in the plane and +2.0% along its normal", "values": {"work_of_separation_J_per_m2": 1.28, "shortest_distance_across_A": 2.69, "contact_potential_eV": 1.15}, "standard_errors": {}, "definitions": {"work_of_separation_J_per_m2": "The energy to part the interface into two relaxed slabs, with the film still strained.", "shortest_distance_across_A": "The shortest distance between an atom of the substrate and one of the film.", "contact_potential_eV": "The film's work function less the substrate's, on the bare faces that join."}, "search": ["the learned potential PET-MAD, with D3's dispersion, relaxed 32 placings, and has a work of separation of 1.30 J/m² for this one", "LuS ends, before relaxing and in one cell of its face, in LuS, LuS at 2.7 Å", "Zr₅Te₄ ends, before relaxing and in one cell of its face, in ZrTe, Te at 0.8 Å, Zr at 2.1 Å, Zr at 2.5 Å"], "other_endings": [], "bonding": "shortest distance across 2.69 Å (Zr–S, the film's atom first); contacts within 1.17 times their covalent radii and 0.7 Å of both atoms' shortest: Zr–S 3.5 per nm² at 2.69 Å, Te–Lu 7.0 per nm² at 2.94–3.30 Å, Zr–Lu 3.5 per nm² at 3.36 Å", "structure": {"cell_A": [[3.776, 0.0, 0.0], [0.0, 15.102, 0.0], [0.0, 0.0, 40.32]], "symbols": "Lu S Lu S Lu S Lu S Lu S Lu S Lu S Lu S Lu S Lu S Lu S Lu S Lu S Lu S Lu S Lu S Lu S Lu S Lu S Lu S Te Zr Te Zr Zr Zr Te Zr Te Te Zr Te Zr Zr Zr Te Zr Te Te Zr Te Zr Zr Zr Te Zr Te Te Zr Te Zr Zr Zr Te Zr Te", "substrate_atoms": 40, "positions_from_the_learned_potential_A": [[0.0, 15.1, 7.27], [1.89, 1.89, 6.95], [1.89, 1.89, 9.77], [3.78, 0.0, 9.83], [0.0, 0.0, 12.47], [1.89, 1.89, 12.47], [1.91, 1.89, 15.16], [0.01, 0.0, 15.2], [0.09, 0.02, 17.97], [1.99, 1.87, 17.83], [0.0, 3.77, 7.27], [1.89, 5.66, 6.95], [1.89, 5.66, 9.77], [3.78, 3.78, 9.83], [0.0, 3.78, 12.47], [1.89, 5.66, 12.47], [1.88, 5.66, 15.12], [0.01, 3.78, 15.13], [0.07, 3.73, 17.77], [1.88, 5.67, 17.78], [0.0, 7.55, 7.27], [1.89, 9.44, 6.95], [1.89, 9.44, 9.77], [3.78, 7.55, 9.83], [0.0, 7.55, 12.47], [1.89, 9.44, 12.47], [1.86, 9.44, 15.17], [3.76, 7.55, 15.2], [3.67, 7.57, 17.97], [1.77, 9.42, 17.83], [0.0, 11.32, 7.27], [1.89, 13.21, 6.95], [1.89, 13.21, 9.77], [3.78, 11.33, 9.83], [0.0, 11.33, 12.47], [1.89, 13.21, 12.47], [1.89, 13.21, 15.12], [3.76, 11.33, 15.13], [3.69, 11.28, 17.77], [1.88, 13.22, 17.78], [0.94, 8.06, 33.37], [0.93, 2.64, 33.04], [2.82, 4.76, 32.59], [2.83, 7.34, 31.25], [0.94, 9.76, 30.75], [0.94, 4.63, 30.34], [0.94, 7.23, 29.0], [2.83, 9.29, 28.24], [2.82, 3.94, 28.21], [2.83, 8.07, 25.58], [2.82, 2.73, 25.55], [0.9, 4.82, 24.87], [1.0, 7.4, 23.44], [2.93, 9.82, 23.04], [2.75, 4.76, 22.67], [2.98, 7.31, 21.15], [1.15, 9.4, 20.46], [0.77, 4.05, 20.61], [2.82, 0.5, 33.37], [2.82, 10.19, 33.04], [0.94, 12.31, 32.59], [0.94, 14.89, 31.25], [2.83, 2.2, 30.75], [2.83, 12.18, 30.34], [2.83, 14.78, 29.0], [0.94, 1.74, 28.24], [0.94, 11.49, 28.21], [0.94, 0.52, 25.58], [0.94, 10.28, 25.55], [2.86, 12.37, 24.87], [2.76, 14.95, 23.44], [0.84, 2.27, 23.04], [1.02, 12.31, 22.66], [0.78, 14.86, 21.15], [2.61, 1.85, 20.46], [2.99, 11.6, 20.61]], "relaxed_positions_A": [[0.0, 15.1, 7.27], [1.89, 1.89, 6.95], [1.89, 1.89, 9.77], [3.78, 0.0, 9.83], [0.0, 0.0, 12.47], [1.89, 1.89, 12.47], [1.9, 1.88, 15.18], [0.0, -0.01, 15.18], [0.11, 0.02, 17.92], [2.01, 1.85, 17.83], [0.0, 3.77, 7.27], [1.89, 5.66, 6.95], [1.89, 5.66, 9.77], [3.78, 3.78, 9.83], [0.0, 3.78, 12.47], [1.89, 5.66, 12.47], [1.88, 5.64, 15.11], [0.01, 3.76, 15.12], [0.1, 3.7, 17.77], [1.9, 5.65, 17.75], [0.0, 7.55, 7.27], [1.89, 9.44, 6.95], [1.89, 9.44, 9.77], [3.78, 7.55, 9.83], [0.0, 7.55, 12.47], [1.89, 9.44, 12.47], [1.87, 9.44, 15.18], [3.77, 7.54, 15.18], [3.66, 7.57, 17.92], [1.76, 9.4, 17.83], [0.0, 11.32, 7.27], [1.89, 13.21, 6.95], [1.89, 13.21, 9.77], [3.78, 11.33, 9.83], [0.0, 11.33, 12.47], [1.89, 13.21, 12.47], [1.89, 13.2, 15.11], [3.77, 11.31, 15.12], [3.67, 11.25, 17.77], [1.87, 13.2, 17.75], [0.94, 8.05, 33.36], [0.94, 2.64, 33.03], [2.83, 4.76, 32.58], [2.83, 7.34, 31.24], [0.94, 9.75, 30.73], [0.94, 4.63, 30.33], [0.94, 7.23, 28.99], [2.83, 9.29, 28.23], [2.83, 3.94, 28.2], [2.83, 8.07, 25.57], [2.83, 2.73, 25.54], [0.9, 4.83, 24.87], [0.98, 7.4, 23.4], [2.9, 9.83, 23.02], [2.75, 4.79, 22.67], [2.96, 7.33, 21.13], [1.12, 9.41, 20.44], [0.79, 4.06, 20.6], [2.83, 0.5, 33.36], [2.82, 10.19, 33.03], [0.94, 12.31, 32.58], [0.94, 14.89, 31.24], [2.83, 2.2, 30.73], [2.83, 12.18, 30.33], [2.83, 14.78, 28.99], [0.94, 1.74, 28.23], [0.94, 11.49, 28.2], [0.94, 0.52, 25.57], [0.94, 10.28, 25.54], [2.87, 12.38, 24.87], [2.78, 14.95, 23.4], [0.86, 2.28, 23.02], [1.01, 12.34, 22.67], [0.81, 14.88, 21.13], [2.65, 1.86, 20.44], [2.98, 11.61, 20.6]], "largest_force_eV_per_A": 0.019}, "run_times": ["structure search with the learned potential PET-MAD and D3 (76 atoms): 112 s on 16 vCPUs (AMD EPYC).", "r²SCAN+rVV10 relaxation of a slab in our DFT code, 2 runs (40 to 76 atoms): 74 to 529 s each on 16 vCPUs (AMD EPYC).", "r²SCAN+rVV10 single point of a slab in our DFT code, 2 runs (40 to 76 atoms): 61 to 572 s each on 16 vCPUs (AMD EPYC, Intel Xeon).", "r²SCAN+rVV10 relaxation of a slab in our DFT code (36 atoms): 76 s on 16 vCPUs (AMD EPYC).", "r²SCAN+rVV10 single point of a slab in our DFT code (36 atoms): 40 s on 16 vCPUs (AMD EPYC)."]}